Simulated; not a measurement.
{"film": "amorphous In–Sn oxide (In:Sn = 9:1)", "defect": "an oxygen vacancy", "series": "Oxygen vacancies in amorphous In–Sn oxide (In:Sn = 9:1), from site to site", "method": "Plane-wave PAW DFT in our DFT code, at the one k-point (¼, ¼, ¼) and at the film's own fixed lattice. r²SCAN found the structures, with the middle of a smooth cutoff at 330 eV in the searches and then at 540 eV. HSE06, DD-PBE0 and HISS are single points at those structures, at 510 eV. DD-PBE0 has 1/ε∞ = 0.242 of exact exchange, by the film's calculated ε∞, and HISS is a double range-separated hybrid. An even number of electrons was relaxed without spin, and then tested for a lower magnetic state in r²SCAN, but in the hybrids only at saddles with a narrow gap. \"HSE06, relaxed\" is no single point, but has each structure converged again in HSE06. At each charge DFT relaxed starting structures about the site, and for a full shell that stayed there a learned potential proposed more. The lowest form at the site was taken, which needn't be the lowest in the cell. Where hops were searched, it then settled, step by step, into any lower minimum that it reaches with its electrons kept, either over less than 0.2 eV or, if that minimum is no hop away, by a way no higher than its lowest hop. Values are for the settled form unless they say otherwise. A vacancy lies at that O site of the perfect film which is left over when all O are matched to those by the least movement, so it can move while trapped electrons stay on some of the same metals. An ionised one often settles at another site, and its main level then includes that move. Annealing, which wasn't done, would let an ionised one find lower sites and the glass close up further about it, and so raise its levels. Where no other start held two electrons, some moved metals or an O by 1 to 3 Å to make room for them, and how fast such a form arises is unknown. A formation energy has the Fermi level at the conduction edge, counts O from ½O₂ and H from ½H₂ at rest, and has Kumagai and Oba's correction for a charge's images. A level (q/q′) is the Fermi level at which those charges tie. Levels are counted from the same method's conduction edge in the perfect cell, with its atoms at rest, so a negative one is in the gap and a positive one in the band. That edge is at Γ, from a 2×2×2 mesh. Electrons that spread over more than a quarter of the atoms are the band's, and give no value. Atoms' shares and charges, lengths and harmonic wavenumbers are r²SCAN's. A free energy adds the ideal gas and three modes for each atom that comes or goes, and no other change in the film's vibrations or edges. To see whether the glass itself had relaxed, each full shell's form was undone, with any missing O put back in the best of up to 25 holes. A form one hop away wasn't, and may include such a gain. It's the end of one of the lowest few hops, and others may end lower. A metal counts as bonded to O and to H within 2.65 and 2.45 Å for In and 2.6 and 2.35 Å for Sn. A bond to O is broken or made if it passes that by 0.15 Å on both sides. Coordinates are in Å from the O, the vacant site, the H or the middle of two H.", "film's_making": "The film is modelled by 6 cubic and periodic cells of 153 atoms, with no surface and no hydrogen of their own. They're fully oxidised (In at +3, Sn at +4), so no cation dopes them, and they have no carriers. A learned potential cooled each from a melt, at 30 K/ps from 1,900 to 700 K, at no pressure. Its cations began mixed at random, and cells so small can't show whether they would separate. 6 more of this film's cells were dropped for beginning to crystallise. r²SCAN relaxed the cells to zero pressure, though a cube keeps a shear stress, mostly of 1 to 2 GPa, and aged them: it put a vacancy (neutral, and +2) or a proton at each O, or a hydride beside each metal atom, relaxed, undid that and relaxed again, and kept forms that were over 0.04 eV lower with no O–O or metal–metal bond. A wider search can still find lower ones. A sputtered or ALD film isn't made so, and its structure may differ.", "known_errors": "A random sample of defects was repeated, across some tens of amorphous oxides of In or Sn with various other cations. At the same structures, 34 r²SCAN levels differed in VASP by 0.03 eV, and 70 formation energies by 0.05 (root mean squares; 2 and 4% of the gap). From each method's conduction edge, 136 levels lay on average 0.53 eV higher in r²SCAN than in the RPA with G₀W₀'s edge, and 0.38 higher in HSE06 (20 and 14% of G₀W₀'s gap). DD-PBE0's and HISS's differed from the RPA's by 2 and 4% of it (root mean squares), though their gaps are 19 and 23% wider. None of those was a one-electron level, or that of a hydroxyl's own search. The following tests are of the same methods in amorphous In–Ga–Zn oxides, and not in this film. At 34 sites r²SCAN's search was repeated with twice the effort and another seed. Of their 60 forms, 49 kept their energy within 0.05 eV. Seven came out lower, by up to 0.4 eV (about 30% of r²SCAN's gap), and four higher, by up to 0.75. Forms in five compositions were relaxed again in cells eight times as large, in r²SCAN at the lower cutoff and with no new search. Some bare vacancies then gave their electrons to the band, and fell by 0.4 to 1.5 eV (30% of r²SCAN's gap or more), so the small cell can hold forms that a film wouldn't. They were all three neutral ones whose filled level lay within 0.3 eV of the conduction edge, three of 13 from there to 0.7, and seven of nine at +1 within 0.6, but none of 13 deeper forms. With electrons kept at the defect, 39 levels moved by 0.05 eV (root mean square; 4% of that gap), and 81 formation energies by 0.06, but 20 others, in which more than five atoms move over 0.5 Å, by 0.18 (15%). Where the ionised vacancy barely stays at its site, how far it settles depends on the search. ", "lab_check": "Nothing that this method gives for defects in this film has been checked against measurements. Against six measured amorphous oxides with Sn or Mg, HSE06's gaps were on average 31% too narrow, and HISS's and DD-PBE0's 12 and 15% off (root mean squares). What follows is of the same method in oxides of In, Ga and Zn alone. We found no measured thermodynamic level or formation energy of this defect in an amorphous film, so those and their trends with composition are unchecked. In crystalline ZnO, each method makes the vacancy deep, with no stable +1 charge, as is observed. Its filled level's depth there was 32% (1.0 eV) less than its absorption peak's energy in HSE06, which misses our bar of 0.8 eV, and 9 to 11% less in DD-PBE0 and HISS. With no bar set, 53 neutral vacancies' filled levels in amorphous InGaZnO₄ were compared with the mean optical depths of states in two sorts of transistor, which were put down to vacancies only by comparison with DFT. On average HSE06's were 17 and 31% too shallow, DD-PBE0's 36 and 13% too deep, and HISS's within 15%. HSE06's gap of amorphous InGaZnO₄ is 21% under measured ones, and DD-PBE0's and HISS's are 8 to 9% over.", "cell": {"atoms": "In54 Sn6 O93", "side_Å": 12.55, "film's_density_g/cm³": 6.94}, "site": "cell 5, site 123 (In2Sn), an O that was chosen at random, apart from its cell's others", "that_O_in_the_perfect_film": {"its_metals_(and_how_many_O_each_has)": "Sn at 2.07 Å (6 O), In at 2.14 Å (6 O), In at 2.20 Å (5 O)", "Bader_charge_e": -1.32, "electron's_potential_energy_over_the_mean_at_O_eV": 0.28, "atoms_within_3.5_Å_xyz": "O 0.00 0.00 0.00; Sn -1.82 -0.15 -0.98; In -0.25 1.04 1.86; In 1.60 -1.36 0.66; O -1.32 2.32 0.55; O -2.09 -1.83 0.16; O -0.76 -1.33 -2.35; O 2.67 -0.34 -0.88; In 1.27 -0.71 -2.50; O 1.19 -0.50 2.64; O 1.87 1.76 1.45; O 1.07 1.65 -2.31; In 2.43 1.79 -0.65; O 0.96 -2.85 -0.73; In -0.45 2.88 -1.27; O -1.78 1.44 -2.25; O -1.57 -0.15 2.95; O -3.37 0.60 0.35"}, "cell's_gap_eV": {"r²SCAN": 1.13, "HSE06": 2.03, "DD-PBE0": 2.64, "HISS": 2.96, "HSE06, relaxed": 2.07}, "calculated_static_permittivity_in_the_correction": 17.5, "charges": [{"charge": "+2", "starting_structures": "22, of which 22 went to another place or bonding", "has_settled_at_another_O_site": {"its_metals_(and_how_many_O_each_has)": "In at 2.10 Å (6 O), In at 2.12 Å (6 O), In at 2.13 Å (6 O)", "Bader_charge_e": -1.28, "electron's_potential_energy_over_the_mean_at_O_eV": 0.4}, "from_the_chosen_site_Å": 2.73, "film's_change": {"furthest_move": "O by 1.71 Å", "move_over_0.5_Å": "2 O and 2 In", "bonds_broken": "1 In–O and 1 Sn–O", "bonds_made": "2 In–O and 1 Sn–O"}, "atoms_within_3.5_Å_xyz": "O 0.89 -1.28 -0.68; In 0.89 0.47 -1.95; O 0.91 0.65 1.94; In -0.67 1.82 1.13; O 0.06 2.11 -0.79; In 1.19 -1.40 1.35; O -2.00 -1.51 -0.18; Sn -0.59 -2.33 -1.60; O -1.76 0.50 2.40; In -2.96 0.21 -0.93; O 2.66 1.37 -0.87; O -0.58 -0.81 -2.97; In 2.64 1.48 1.26; O -2.67 2.02 0.18; O 3.23 -0.63 0.90; O -0.21 -2.45 2.42", "formation_energy_eV": {"r²SCAN": 0.61, "HSE06": 0.56, "DD-PBE0": 1.12, "HISS": 1.56, "HSE06, relaxed": 0.67}, "of_which_the_images'_correction_in_r²SCAN_eV": 0.24, "to_add_for_a_free_energy_eV": {"for its O, against 0.2 bar of O₂": {"100 °C": -0.38}}}, {"charge": "+1", "starting_structures": "1, of which 1 gave electrons to the conduction band", "no_form": "r²SCAN found none here, and the hybrids weren't tried."}, {"charge": "0", "starting_structures": "64, of which 62 gave electrons to the conduction band and 2 went to another place or bonding", "no_form": "r²SCAN found none here, and the hybrids weren't tried."}], "level_(+2/0)_from_the_conduction_edge_eV": "None was found: in r²SCAN no starting structure held further electrons at the defect while that stayed at its site, so there it's a shallow donor.", "note_on_the_runs": "A run of rough relaxations has up to four, with the time of all and the steps of the longest.", "run_times": ["rough r²SCAN relaxations of a search, in our DFT code, 33 runs (152 to 153 atoms): 92 to 2,017 s each on 4 vCPUs (AMD EPYC, Intel Xeon).", "r²SCAN relaxation and single point, in our DFT code, 2 runs (152 to 153 atoms): 157 to 261 s each on 8 vCPUs (AMD EPYC).", "single points in HSE06, DD-PBE0, HISS, with the search for lower states, in our DFT code, 2 runs (152 to 153 atoms): 37 to 47 s each on one H100.", "HSE06 relaxation and single point, in our DFT code, 2 runs (152 to 153 atoms): 22 to 23 s each on one H100.", "the molecule O₂ in each method, in our DFT code (2 atoms): 290 s on 8 vCPUs (AMD EPYC).", "r²SCAN force constants by finite differences, in our DFT code (153 atoms): 763 s on 8 vCPUs (Intel Xeon).", "single points in r²SCAN, HSE06, DD-PBE0, HISS, with the search for lower states, in our DFT code (153 atoms): 2,232 s on 32 vCPUs (AMD EPYC).", "single points in HSE06, with the search for lower states, in our DFT code (153 atoms): 894 s on 32 vCPUs (AMD EPYC)."]}